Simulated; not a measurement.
{"formula": "AmPd2Au3", "space_group": "P6/mmm", "property": "plasma frequency and Fermi velocity", "method": {"name": "r²SCAN", "program": "The DFT code and BoltzTraP2 26.3.1", "known_error": "In our tests on 28 metals, its plasma frequencies missed the measured ones by 13% in the median and were mostly too high, most of all in the magnets Fe and FeSn, at 1.7 and 2.6 times the measured."}, "notes": ["BoltzTraP2 interpolated the bands from 1106 irreducible k-points. The sums over the Fermi surface are at 300 K, without spin–orbit coupling. The plasma frequency is Drude's, unscreened. All electrons are taken to have one mean free path λ, which isn't calculated. Correlations that make electrons heavier are left out.", "In reality an actinide's 5f bands are much changed by spin–orbit coupling and by correlation, which are left out, so these figures are only a rough guide wherever those bands reach the Fermi level.", "These are the figures of the magnetic order that is given, and can change much with that order.", "The remaining notes are on the crystal's structure and ground state.", "Nearly all the compounds of Am from which the hull is built are copies of like elements' compounds, so a missing competing phase is likelier than usual.", "A partly filled 5f shell has several states in r²SCAN, and a calculation can end in one that is up to 0.1 eV per atom above the lowest, with another gap and another ranking of the magnetic orders. In our tests, r²SCAN's volumes for metals with moments on americium ran from 4 to 15% too large. In our tests against measurement, r²SCAN bound trivalent americium too weakly, by about 0.8 eV for each Am atom, and tetravalent by 0.4. So it can make americium divalent where it really isn't.", "The ground state's moments on americium are the spins alone, without the orbital moments that spin–orbit coupling brings. In trivalent americium, the usual kind, the orbital moment cancels the spin, so americium may really have no moment.", "DFT can miss strong correlation in the 5f bands of americium, so the real states at the Fermi level may be quite different.", "r²SCAN can give a metal moments that are too large, or that the real one lacks, and can choose the wrong order."], "caution": "The crystal's structure or ground state is in some doubt; see the notes after the results.", "structure": {"cell": {"a": 5.482, "c": 4.55}, "sites": [["Am", "1a", 0, 0, 0], ["Pd", "2c", "1/3", "2/3", 0], ["Au", "3g", 0.5, 0, 0.5]], "relaxed_in": "r²SCAN", "starting_structure": "a guess, made by putting other elements into another crystal's structure, with its cell estimated from like compounds, by learned potentials and a fit to DFT's volumes"}, "values": {"plasma_frequency_eV": 3.52, "rms_fermi_velocity_1e5_m_per_s": 3.54, "resistivity_times_mean_free_path_1e-16_ohm_m2": 17.9, "lowest_plasma_frequency_eV": 3.01, "highest_plasma_frequency_eV": 3.75, "resistivity_times_mean_free_path_along_best_axis_1e-16_ohm_m2": 15.7, "resistivity_times_mean_free_path_along_worst_axis_1e-16_ohm_m2": 25.2}, "ground_state": {"method": "r²SCAN", "program": "dft", "energy_above_hull_meV_per_atom": 0, "magnetic_order": "antiferromagnetic", "kind_of_order_is_decided_in_this_method": false}, "notes_on_the_results": {"notes": ["The plasma frequency is 3.75 eV in the ab plane and 3.01 along c, with a root mean square of 3.52. On their own k-mesh, these sums have 0.75 states per eV and atom at the Fermi level.", "The resistivity times λ is 15.7 × 10⁻¹⁶ Ω m² in the ab plane and 25.2 along c, with a harmonic mean of 17.9.", "The remaining notes are on the crystal's structure and ground state.", "The magnetic order is undecided, since the lowest states are too close to rank with confidence.", "Spin–orbit coupling takes the ground state's density of states at the Fermi level from 0.67 to 0.83 per eV per atom. So large a change may come from a sharp peak, and is then unreliable."]}, "run_times": {"this_property": ["r²SCAN single point with band energies, 9 runs (12 atoms, 600 k-points, spin-polarised): from 53 s (bands at 390 k-points) to 3.0 min (bands at 320 k-points) on 16 vCPUs, summing to 17 min.", "BoltzTraP2, band interpolation and Boltzmann transport, 4 runs (12 atoms, 20 bands): from 9 s (59 irreducible k-points) to 23 s (1,106 irreducible k-points) on 4 vCPUs (AMD EPYC), summing to 60 s.", "Together these used 4.6 vCPU-hours."]}}